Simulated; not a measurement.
{"formula": "BaZrO3", "space_group": "I4/mcm", "property": "core-level shift in X-ray photoemission", "of": {"line": "O 1s", "reference": "IrO₂, in space group 136"}, "method": {"name": "r²SCAN without spin–orbit coupling, with a core electron taken out of one atom in a supercell of 40 atoms, and the valence electrons relaxed (ΔSCF). Our own script subtracts the reference crystal's result", "program": "VASP 6.6.1, with our DFT code and pydefect 0.10.1 for a charged supercell's images", "known_error": "In our tests on 16 lines of oxides with a gap, 11 shifts were 0.4 to 1.5 eV above the measured ones, by 1.1 on average, and the others, which were Ti's and those of the narrow-gap Bi₂O₂Se, were up to 0.8 below them."}, "notes": ["The hole leaves the supercell charged. The screening part includes a correction of +0.54 eV for its periodic images, with the electrons' permittivity of 4.5 that our DFT code gives in r²SCAN.", "Counted from the valence band's top, as the known error's measurements of such crystals are too, a shift tells as much of that top as of the atom's charge. Counted from the Fermi level, as most spectra are, the line would lie higher by up to that top's real distance from the conduction band. The top is r²SCAN's, whose error differs between kinds of state, so a small shift between two crystals with unlike tops may be the functional's.", "The sites of O are numbered as the structure lists them, and a value without a site is the mean over its atoms.", "A positive shift is a higher binding energy than the reference's. The initial-state part is from the level's depth in the ground state, and the screening part is positive where the hole is screened less well than in the reference. Satellites, vibrations and surfaces are left out.", "The level's depth is from the crystal's own cell, and the screening part from two runs of the supercell with the same settings, with the hole and without. There the hole's atom is a species of its own, and the others may have softer PAW files.", "The reference was calculated at its measured structure.", "The remaining notes are on the crystal's structure and ground state.", "The gap in r²SCAN is typically 20 to 30% too narrow, by our tests."], "structure": {"cell": {"a": 5.945, "c": 8.412}, "sites": [["Ba", "4b", 0, 0.5, 0.25], ["Zr", "4c", 0, 0, 0], ["O", "4a", 0, 0, 0.25], ["O", "8h", 0.2428, 0.7428, 0]], "relaxed_in": "r²SCAN", "starting_structure": "a calculated one from the Materials Project"}, "values": {"binding_energy_from_the_valence_band_top_eV": 527.57, "binding_energy_shift_eV": -2.43, "initial_state_part_eV": -3.87, "screening_part_eV": 1.44, "binding_energy_from_the_valence_band_top_by_site_eV": {"O1": 527.57, "O2": 527.57}, "binding_energy_shift_by_site_eV": {"O1": -2.43, "O2": -2.43}, "initial_state_part_by_site_eV": {"O1": -3.86, "O2": -3.87}, "screening_part_by_site_eV": {"O1": 1.44, "O2": 1.44}, "counted_from": "the valence band's top", "reference_counted_from": "the Fermi level"}, "ground_state": {"method": "r²SCAN", "program": "our DFT code", "energy_above_hull_meV_per_atom": 0, "magnetic_order": "none"}, "run_times": {"this_property": ["Our DFT code, r²SCAN DFPT permittivity and Born charges with their ground state (10 atoms, 75 k-points, 144-point k-mesh for the field's response in a reduced basis): 3.9 min on 4 vCPUs (Intel Xeon).", "pydefect, image-charge correction: 2 s on 4 vCPUs (AMD EPYC).", "Its runs, timed or not, include those on its reference."]}}